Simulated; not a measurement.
{"formula": "V3MoO6", "space_group": "R3", "property": "infrared spectrum", "method": {"name": "PBEsol+U (U = 4.38 eV on Mo and 2.4 eV on V), from the harmonic vibrations at Γ and the Born charges", "program": "our DFT code", "known_error": "In our tests of r²SCAN on 200 measured infrared and Raman lines of 41 crystals, half of the frequencies were within 1.6% and nine in ten within 7%, soft ones worst, but no intensity was compared with a measurement; none of those tests was in PBEsol+U."}, "notes": ["By symmetry, the optical modes are 9A + 9E, seen in both Raman and infrared spectra.", "The lines are at their harmonic, transverse frequencies. Stability away from Γ wasn't calculated. Only some are described one by one, mostly the strongest. Intensities are areas, averaged over directions and for a mole of the formula as it's written. A relative one has the largest as 100. Brackets give the direction of the field that is absorbed. Only the main shares of the kinetic energy are given. A line with no motion named may still stretch bonds.", "The remaining notes are on the crystal's structure and ground state.", "The gap in r²SCAN+U may be too narrow, but a U on Mo or W can also open a gap in a crystal that is really a metal.", "r²SCAN+U can choose the wrong magnetic order, or give one to a crystal that really has none.", "In r²SCAN+U, our DFT code puts Mo₂O₃, of which our lists have no measured sample, 0.2 eV per Mo below a mixture of Mo and MoO₂, while VASP, whose U acts on differently defined d orbitals, puts it 0.1 above. So the energy of a reaction in which trivalent Mo changes its valence is unsure by a few tenths of an eV per Mo, which can bear on the energy above the hull."], "caution": "Some of these results are doubtful; see the notes after them.", "structure": {"cell": {"a": 5.098, "c": 14.123}, "sites": [["V", "3a", 0, 0, 0], ["V", "3a", 0, 0, 0.1992], ["V", "3a", 0, 0, 0.5005], ["Mo", "3a", 0, 0, 0.6973], ["O", "9b", 0.0048, 0.687, 0.5975], ["O", "9b", 0.0143, 0.3066, 0.1011]], "relaxed_in": "r²SCAN+U (U = 1 eV on V and 2.7 eV on Mo)", "starting_structure": "a calculated one from the Materials Project"}, "values": {"infrared_active_lines": 18, "strongest_line_cm-1": 467, "its_intensity_km_per_mol": 4930, "total_intensity_km_per_mol": 10305, "highest_polar_longitudinal_frequency_cm-1": 663, "lines": [{"frequency_cm-1": 196, "symmetry": "E (⊥ c)", "relative_intensity": 3, "raman_active": true, "kinetic_energy": "Mo 43%, V 38%, O 19%"}, {"frequency_cm-1": 280, "symmetry": "E (⊥ c)", "relative_intensity": 5, "raman_active": true, "kinetic_energy": "O 57%, V 39%"}, {"frequency_cm-1": 340, "symmetry": "A (∥ c)", "relative_intensity": 17, "raman_active": true, "kinetic_energy": "O 83%"}, {"frequency_cm-1": 384, "symmetry": "E (⊥ c)", "relative_intensity": 12, "raman_active": true, "kinetic_energy": "O 87%"}, {"frequency_cm-1": 403, "symmetry": "A (∥ c)", "relative_intensity": 2, "raman_active": true, "kinetic_energy": "V 54%, O 41%"}, {"frequency_cm-1": 467, "symmetry": "E (⊥ c)", "relative_intensity": 100, "raman_active": true, "kinetic_energy": "O 80%, V 16%", "motion": "stretches V–O"}, {"frequency_cm-1": 504, "symmetry": "A (∥ c)", "relative_intensity": 47, "raman_active": true, "kinetic_energy": "O 88%", "motion": "stretches V–O"}, {"frequency_cm-1": 518, "symmetry": "E (⊥ c)", "relative_intensity": 13, "raman_active": true, "kinetic_energy": "O 95%", "motion": "stretches V–O"}, {"frequency_cm-1": 573, "symmetry": "E (⊥ c)", "relative_intensity": 5, "raman_active": true, "kinetic_energy": "O 95%", "motion": "stretches V–O and Mo–O"}, {"frequency_cm-1": 651, "symmetry": "A (∥ c)", "relative_intensity": 0, "raman_active": true, "kinetic_energy": "O 100%", "motion": "stretches V–O"}], "all_absorbing_lines_cm-1": [196, 211, 258, 263, 280, 304, 340, 340, 384, 385, 403, 467, 495, 504, 518, 573, 575, 651], "their_relative_intensities": [3, 0, 2, 1, 5, 0, 1, 17, 12, 0, 2, 100, 0, 47, 13, 5, 0, 0]}, "ground_state": {"method": "r²SCAN+U", "program": "our DFT code", "energy_above_hull_meV_per_atom": 13, "magnetic_order": "antiferromagnetic"}, "notes_on_the_results": {"notes": ["Perturbation theory here doesn't take r²SCAN+U with spin, so the crystal was relaxed again in PBEsol+U, with a U of 4.38 eV on Mo and 2.4 eV on V. These results are for that crystal, and the structure that is given is the one from which it began. The new cell is 0.9% smaller, and its gap on the k-mesh is 0.84 eV.", "The Born charges, as means over directions and each element's atoms, are 3.91 for V, 3.03 for Mo and −2.46 for O."]}, "run_times": {"this_property": ["Our DFT code, PBEsol+U single point, 4 runs (20 atoms, spin-polarised): from 4 s (32 k-points, light settings) to 10 s (49 k-points) on 4 vCPUs (AMD EPYC), summing to 28 s.", "Our DFT code, PBEsol+U single point, 2 runs (20 atoms, spin-polarised): 37 s (256 k-points) and 56 s (242 k-points) on 16 vCPUs.", "Our DFT code, PBEsol+U search for the lowest filling of the orbitals, 2 runs (20 atoms, 16 k-points, spin-polarised, light settings): 3 to 35 s each on 4 vCPUs (AMD EPYC).", "Our DFT code, PBEsol+U relaxation (20 atoms, 100 k-points, spin-polarised, 7 steps): 2.2 min on 16 vCPUs (AMD EPYC).", "Our DFT code, PBEsol+U single point with band energies, 3 runs (20 atoms, 242 k-points, spin-polarised): from 58 s (bands at 26 k-points) to 1.9 min (bands at 119 k-points) on 16 vCPUs, summing to 4.1 min.", "Our DFT code, PBEsol+U DFPT Γ-point phonons, permittivity and Born charges with their ground state (20 atoms, 108 k-points, 144-point k-mesh for the field's response in a reduced basis, spin-polarised): 72 min on 16 vCPUs (AMD EPYC).", "Together these used 21 vCPU-hours."]}}